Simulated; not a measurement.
{"formula": "RbHgPuS3", "space_group": "Cmcm", "property": "refractive index and optical absorption", "method": {"name": "r²SCAN+rVV10 by independent particles, moved to HSE06's gap, without excitons, local fields, phonons or spin–orbit coupling", "program": "dft", "known_error": "We have no test on magnets, and in our tests on 54 other crystals with direct gaps over 1.2 eV, it missed the refractive index measured below the gap by 3% on average."}, "notes": ["Spin–orbit coupling, which is left out, splits a partly filled f shell, and may change the gap and this spectrum markedly.", "The onsets share the error of HSE06's gap. We have no test on such magnets, and in our tests on four magnetic dioxides of actinides HSE06 missed the measured gap by 0.3 eV on average.", "Coordinates of k are in the reciprocal axes of the conventional cell.", "The remaining notes are on the crystal's structure and ground state.", "A partly filled 5f shell has several states in r²SCAN, and a calculation can end in one that is up to 0.1 eV per atom above the lowest, with another gap and another ranking of the magnetic orders.", "r²SCAN puts the filled 5f levels of plutonium too high and the empty ones too low, so the real gap may be much wider than r²SCAN's.", "r²SCAN+rVV10 can choose the wrong magnetic order, or give one to a crystal that really has none."], "caution": "Some of these results are doubtful; see the notes after them.", "structure": {"cell": {"a": 4.182, "b": 14.535, "c": 10.798}, "sites": [["Rb", "4c", 0, 0.2619, 0.25], ["Hg", "4c", 0, 0.5522, 0.25], ["Pu", "4a", 0, 0, 0], ["S", "4c", 0, 0.9383, 0.25], ["S", "8f", 0, 0.3734, 0.545]], "relaxed_in": "r²SCAN+rVV10", "starting_structure": "a calculated one from the Alexandria database"}, "values": {"refractive_index_at_long_wavelengths": 2.31, "electronic_permittivity": 5.35, "refractive_index_at_589_nm": 2.57, "refractive_index_at_589_nm_by_polarisation": {"along a": 2.67, "along b": 2.3, "along c": 2.72}, "birefringence_at_long_wavelengths": 0.237, "birefringence_at_589_nm": 0.426, "abbe_number": null, "onset_of_direct_absorption_at_1_per_μm_eV": 2.11, "onset_above_band_gap_eV": 0.15, "onset_of_direct_absorption_at_10_per_μm_eV": 2.49, "direct_absorption_at_589_nm_per_μm": 1.0, "efficiency_of_an_ideal_solar_cell_0.5_μm_thick_by_direct_absorption_percent": 19.9}, "ground_state": {"method": "r²SCAN+rVV10", "program": "dft", "energy_above_hull_meV_per_atom": 14, "magnetic_order": "ferromagnetic", "kind_of_order_is_decided_in_this_method": false}, "notes_on_the_results": {"notes": ["Every transition is moved up by 1.19 eV, which makes the least direct gap 1.95 eV, as in HSE06. That is also its band gap.", "The transition across r²SCAN+rVV10's least direct gap, at the zone-boundary point k = (0.5, 0.5, 0), is forbidden or nearly so: its Kane energy 2|p|²/m is under 0.01 eV. No transition at that point up to 3.0 eV higher has a mean Kane energy of 1 eV.", "Some polarisation reaches 1 per μm at 1.99 eV, and at 2.37 eV all of them do, a spread of 0.37 eV. By axis, it is first reached at 2.16 eV along a, 2.37 eV along b and 1.99 eV along c.", "Up to 9 eV, the mean ε₂, smoothed by 0.1 eV, has peaks of 1.9 at 2.5 eV and 7.7 at 6.5 eV.", "Light of 589 nm lies above the direct gap, so the index there is the real part of a complex one, which we haven't tested and which can change fast with the wavelength. The mean index doesn't rise from 656 nm to 486, where it is 2.48 and 2.47, so it has no Abbe number.", "Sunlight (AM1.5G) offers 15.7 mA/cm² above the band gap of 1.95 eV, of which a film 500 nm thick on a mirror, with no reflection at its front, absorbs 13.1. With only the radiative loss of a perfect absorber with that gap, a film's efficiency would be 19.9%. That is as uncertain as the absorption near the edge.", "The shift exceeds the gap that it corrects, so the strength of the absorption near the edge is uncertain. Where that absorption is strong, the index is uncertain too, even at long wavelengths. In a magnet one shift for all transitions is crude, and those within an ion's own shell, which colour many such crystals, are missing. With Pu, spin–orbit coupling could lower the edge by anything from almost nothing to about 1.2 eV, and no value from this spectrum is corrected for that. If p, d or f levels of Hg and Pu form a band edge, spin–orbit coupling mixes them, which can brighten a weak or forbidden transition, though not one that parity forbids, and can shrink the spread between polarisations. r²SCAN+rVV10 misplaces the f levels of Pu, so the transitions from or to them are unreliable.", "The remaining notes are on the crystal's structure and ground state.", "The ground state's moments on plutonium are the spins alone, without the orbital moments that spin–orbit coupling brings. The real moments on plutonium, and their order, may be quite different, or they may vanish.", "The magnetic order is undecided, since the lowest states are too close to rank with confidence."]}, "run_times": {"this_property": ["HSE06 single point with band energies, 2 runs (12 atoms, 24 k-points, bands at 4 k-points, spin-polarised): 2.7 to 3.2 min each on 16 vCPUs.", "PBEsol+U single point, 2 runs (12 atoms, 10 k-points, spin-polarised): 7 to 35 s each on 4 vCPUs.", "PBEsol+U search for the lowest filling of the orbitals (12 atoms, 10 k-points, spin-polarised, light settings): 89 s on 4 vCPUs (Intel Xeon).", "r²SCAN+rVV10 single point with independent-particle optics, 2 runs (12 atoms, 144 k-points, spin-polarised): 60 s (1 k-point for the optics, 43 empty bands) and 6.1 min (83 empty bands, k·p interpolation between the k-points) on 16 vCPUs (Intel Xeon).", "Together these used 3.6 vCPU-hours."]}}